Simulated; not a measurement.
{"formula": "Ga2AlN3", "space_group": "Imm2", "property": "point defect", "of": {"defect": "O on N's site", "site": ["N", "4d", 0, 0.1627, 0.7565]}, "method": {"name": "HSE06 supercell at one k-point, with the atoms held where r²SCAN left them after a search in PBEsol, and corrected for its size", "program": "VASP 6.6.1, with our DFT code for the band gap and the permittivities, and pydefect 0.10.1 for the correction", "known_error": "Twenty donors' levels were 0.13 eV from measured ones on average, but the eight deeper than 0.1 eV were 0.3 off and the worst 1.2."}, "notes": ["Only the nearest neighbours are listed, so longer bonds may be left out.", "The remaining notes are on the crystal's structure and ground state.", "The gap in r²SCAN is typically 20 to 30% too narrow, by our tests."], "caution": "Some of these results are doubtful; see the notes after them.", "values": {"host_band_gap_eV": 3.77, "stable_charges": [1, 0], "transition_levels": [{"charges": "+1/0", "above_valence_band_eV": 3.73, "below_conduction_band_eV": 0.04, "kind": "shallow donor"}]}, "structure": {"cell": {"a": 3.151, "b": 9.453, "c": 4.451}, "sites": [["Ga", "4d", 0, 0.3341, 0], ["Al", "2a", 0, 0, 0.0011], ["N", "2b", 0, 0.5, 0.7377], ["N", "4d", 0, 0.1627, 0.7565]], "relaxed_in": "r²SCAN", "starting_structure": "a calculated one from the Alexandria database"}, "ground_state": {"method": "r²SCAN", "program": "our DFT code", "energy_above_hull_meV_per_atom": 13, "magnetic_order": "none"}, "notes_on_the_results": {"notes": ["Charges from +1 to −1 were calculated, in a supercell of 72 atoms whose images lie 9.5 Å apart. There, at one mean-value k-point, away from Γ, VASP relaxed ten defect structures with PBEsol, and then, with r²SCAN, the best at each charge that the defect held. A relaxation stops, often at its first step in the second functional, once it is predicted to gain under 4 meV more in the first or 8 meV in the second, and that gain is counted. One that runs out of steps may have up to 50 meV left. The size correction (after Kumagai and Oba) uses a static permittivity of 9.2. Of two sites it is on the one that is lowest at a charge of +1, by 0.00 eV in PBEsol. Its other charges were started only there, and on another site its levels may differ.", "VASP then ran HSE06 on two of the defect's structures and on the perfect cell, with the atoms held. Those are the states that were stable in r²SCAN or might become so, and the hybrid hasn't tested any other charge. The valence-band top is the perfect cell's highest level, moved by r²SCAN's step from its k-point to the true top, and the gap of 3.8 eV is HSE06's by our DFT code.", "As the Fermi level rises through the gap, the defect's charge goes from +1 to 0. (+1/0) is shallow: no deeper state of its electron was found, and a hydrogen-like model with a calculated band mass of 0.23 free-electron masses binds it by roughly 0.038 eV. No negative state was found to be stable in the gap.", "Counting from the valence-band top, the study from r²SCAN's energies, in the same gap, has (+1/0) shallow, about 0.038 eV from the conduction-band bottom by a hydrogen-like model.", "At a charge of +1, it has 1 Al at 1.89 Å and 3 Ga at 2.05 Å, where N had 1 Al at 1.88 Å and 3 Ga at 1.95 Å.", "A shallow level's depth isn't the hybrid's own, since the model takes its mass and permittivity from the study in r²SCAN. HSE06 often makes so wide a gap too narrow, by a few tenths of an eV or, in the widest, by over 2 eV, so levels may lie further from one edge or both than is given, and one just inside the true gap may be missed."]}, "run_times": {"this_property": ["Our DFT code, r²SCAN single point (6 atoms, 135 k-points): 6 s on 4 vCPUs (Intel Xeon Platinum 8488C).", "Our DFT code, HSE06 single point (6 atoms, 135 k-points): 12 s on 16 vCPUs (AMD EPYC).", "Our DFT code, r²SCAN single point with band energies (6 atoms, 243 k-points, bands at 4 k-points): 9 s on 4 vCPUs (Intel Xeon Platinum 8175M).", "Our DFT code, r²SCAN DFPT Γ-point phonons, permittivity and Born charges with their ground state (6 atoms, 240 k-points, further k-points of its own for the field's response): 40 s on 4 vCPUs (Intel Xeon 6975P-C).", "pydefect, finite-size charge corrections, 13 runs: 2 to 3 s each on 4 vCPUs, summing to 28 s.", "Its runs, timed or not, include those on the perfect crystal, and the semilocal search for the defect's structures."]}}